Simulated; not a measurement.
{"material": "amorphous B₀.₆P₀.₄O₁.₉ on monolayer WSe₂", "family": "amorphous insulators on monolayer channels", "design": {"channel": "WSe2", "host": "B", "guest": "P", "share": 0.4, "nitrogen": 0}, "what": "one cell of amorphous B₀.₆P₀.₄O₁.₉", "formula": "B24O76P16", "method": "Quenched from the melt with the learned potential PET-MAD, which also gave the vibrations, and relaxed with its cell in r²SCAN (our DFT code). The gap with vibrations is from one snapshot, so its difference from the gap at rest is noisy. A gap is at Γ. It passes over one filled level for every 20 anions, and up to as many empty ones that are spread over fewer than ten atoms. The optical permittivity is from r²SCAN in VASP.", "check_against_measurements": {"summary": "This method failed its check, against 20 barriers for holes by photoemission on MoS₂ and WS₂ of one or more layers. A change of insulator was 1.31 eV off (root mean square), where 0.5 was allowed and predicting no change gives 1.28. The values were 1.0 eV off, and the worst, one each of TiO₂ and ZnO, 2.5 eV. Three changes of channel on silica were 0.95 eV off, against 0.57. Six conduction edges by internal photoemission were from 0.4 eV too low to 1.4 eV too high. These figures are from before hydrogen was tethered to the anions in the melt. The channel's gap, which the barrier for electrons subtracts, is unchecked, as are the density, the permittivity and the bonds.", "properties": {}}, "caveats": ["By our own rule, a cell is partly crystallised if its cations' strongest Bragg peak is over half a perfect crystal's. Glassy ones have 0.15 to 0.4 of it, and some lie between.", "The hybrid's gaps of these glasses can miss those of real films by about 2 eV either way. Silica's is 9.9 eV against a measured 8.9 (Afanas'ev and Stesmans, 2000)."], "quench_ps": 13.8, "partly_crystallised": false, "density_g_cm3": 1.909, "optical_permittivity_zz": 2.048, "gap_ev": {"r2scan": 6.296, "hse06": 7.38, "dielectric_dependent_pbe0": 10.62, "dielectric_dependent_pbe0_with_vibrations": 10.128}, "cations": {"B": {"anions_around": 3.208, "median_bond_angstrom": 1.38}, "P": {"anions_around": 4.0, "median_bond_angstrom": 1.551}}, "largest_force_left_ev_angstrom": 0.221, "structure_from_learned_potential": {"lattice_angstrom": [[12.463, 0.0, 0.0], [0.0, 12.463, 0.0], [0.0, 0.0, 12.463]], "sites_fractional": [["O", 0.4062, 0.1367, 0.7443], ["B", 0.6601, 0.0385, 0.0543], ["O", 0.1945, 0.9292, 0.9678], ["O", 0.9156, 0.2319, 0.546], ["B", 0.9587, 0.4019, 0.3134], ["O", 0.1607, 0.1041, 0.7803], ["P", 0.9146, 0.9993, 0.3987], ["O", 0.0819, 0.3258, 0.5615], ["P", 0.3053, 0.916, 0.9014], ["O", 0.3673, 0.3881, 0.5932], ["O", 0.0637, 0.1487, 0.627], ["B", 0.7996, 0.2933, 0.2386], ["O", 0.0675, 0.1827, 0.4334], ["P", 0.0883, 0.1378, 0.1594], ["O", 0.0218, 0.1467, 0.9069], ["O", 0.7139, 0.7648, 0.1219], ["B", 0.1156, 0.5597, 0.4129], ["P", 0.3044, 0.3923, 0.1441], ["O", 0.3332, 0.3205, 0.2318], ["P", 0.0244, 0.7344, 0.1559], ["O", 0.1581, 0.1261, 0.2639], ["O", 0.7717, 0.3826, 0.9409], ["O", 0.6156, 0.2703, 0.9879], ["O", 0.8482, 0.1713, 0.9775], ["O", 0.0205, 0.7886, 0.2697], ["P", 0.7497, 0.1502, 0.3905], ["O", 0.2627, 0.902, 0.7827], ["O", 0.1582, 0.8618, 0.6157], ["P", 0.177, 0.8163, 0.7331], ["O", 0.6857, 0.0456, 0.3675], ["O", 0.0262, 0.4318, 0.2327], ["P", 0.4544, 0.5552, 0.2057], ["O", 0.433, 0.1938, 0.5567], ["O", 0.8558, 0.3673, 0.2899], ["O", 0.8011, 0.2744, 0.1325], ["O", 0.5107, 0.5247, 0.6036], ["O", 0.3936, 0.6475, 0.2409], ["B", 0.4, 0.5097, 0.567], ["P", 0.1247, 0.087, 0.3822], ["O", 0.9523, 0.4755, 0.9263], ["O", 0.5621, 0.3396, 0.605], ["B", 0.2719, 0.6634, 0.619], ["B", 0.2121, 0.2631, 0.0097], ["O", 0.9075, 0.9668, 0.5098], ["B", 0.4022, 0.1179, 0.8517], ["B", 0.0359, 0.2222, 0.5455], ["P", 0.8163, 0.2017, 0.6099], ["O", 0.7966, 0.6572, 0.2823], ["O", 0.4917, 0.4688, 0.2904], ["O", 0.2336, 0.892, 0.1709], ["O", 0.2113, 0.0305, 0.4341], ["B", 0.6448, 0.5425, 0.0908], ["O", 0.7358, 0.0962, 0.1088], ["O", 0.6898, 0.4784, 0.6422], ["P", 0.3706, 0.103, 0.6277], ["B", 0.1214, 0.1613, 0.8637], ["O", 0.8332, 0.4526, 0.7617], ["O", 0.1714, 0.5152, 0.3289], ["O", 0.3949, 0.4806, 0.1176], ["O", 0.9183, 0.2908, 0.8438], ["B", 0.9292, 0.2028, 0.9116], ["B", 0.5856, 0.4516, 0.6203], ["O", 0.1936, 0.2327, 0.9081], ["B", 0.762, 0.412, 0.6864], ["B", 0.1282, 0.4742, 0.2381], ["O", 0.6127, 0.4631, 0.0221], ["O", 0.2531, 0.1419, 0.6176], ["O", 0.0561, 0.8335, 0.0792], ["O", 0.9028, 0.7158, 0.1164], ["O", 0.6654, 0.8981, 0.2517], ["O", 0.4721, 0.3409, 0.4274], ["O", 0.3498, 0.0352, 0.902], ["O", 0.7692, 0.3069, 0.6565], ["B", 0.7301, 0.9576, 0.312], ["B", 0.7979, 0.1814, 0.0734], ["O", 0.1581, 0.2178, 0.0951], ["O", 0.4023, 0.997, 0.5936], ["O", 0.3782, 0.8359, 0.943], ["O", 0.0255, 0.007, 0.3434], ["O", 0.1958, 0.4529, 0.1521], ["B", 0.5516, 0.1825, 0.9621], ["O", 0.0541, 0.6476, 0.394], ["B", 0.1688, 0.7988, 0.524], ["B", 0.0612, 0.4095, 0.4977], ["O", 0.291, 0.3372, 0.0295], ["B", 0.1571, 0.1303, 0.6737], ["O", 0.0907, 0.6393, 0.1465], ["B", 0.4479, 0.4458, 0.3896], ["O", 0.9831, 0.4026, 0.4186], ["O", 0.0922, 0.0261, 0.0992], ["O", 0.0827, 0.8069, 0.8003], ["O", 0.6535, 0.9303, 0.0659], ["P", 0.1556, 0.9149, 0.0882], ["O", 0.6015, 0.3981, 0.8274], ["O", 0.7497, 0.5781, 0.0963], ["P", 0.7915, 0.6767, 0.1676], ["O", 0.5664, 0.5864, 0.153], ["O", 0.8077, 0.111, 0.682], ["O", 0.7271, 0.1876, 0.5047], ["O", 0.3982, 0.5176, 0.4504], ["P", 0.4536, 0.3156, 0.5487], ["O", 0.3305, 0.5759, 0.6235], ["O", 0.2313, 0.7087, 0.5259], ["B", 0.0662, 0.7511, 0.3661], ["O", 0.8387, 0.936, 0.3177], ["O", 0.5852, 0.0827, 0.9883], ["B", 0.6783, 0.8647, 0.1474], ["O", 0.7237, 0.2327, 0.3043], ["O", 0.2468, 0.7131, 0.7166], ["O", 0.111, 0.8232, 0.4339], ["P", 0.8771, 0.4074, 0.8703], ["O", 0.4573, 0.1933, 0.9105], ["O", 0.1122, 0.5064, 0.5088], ["P", 0.646, 0.3805, 0.9338], ["O", 0.9772, 0.17, 0.1762], ["O", 0.8693, 0.1204, 0.3747]]}, "structure_after_r2scan": {"lattice_angstrom": [[11.851, -1.071, 0.518], [-1.071, 12.595, 0.366], [0.518, 0.366, 11.612]], "sites_fractional": [["O", 0.4391, 0.1849, 0.696], ["B", 0.6276, 0.0046, 0.0712], ["O", 0.2491, 0.9543, 0.95], ["O", 0.8785, 0.1516, 0.6094], ["B", 0.9064, 0.398, 0.2922], ["O", 0.2097, 0.1601, 0.7966], ["P", 0.8383, 0.9511, 0.4521], ["O", 0.0263, 0.3094, 0.555], ["P", 0.3443, 0.9136, 0.8624], ["O", 0.4086, 0.4273, 0.5592], ["O", 0.0635, 0.1637, 0.6711], ["B", 0.7662, 0.2513, 0.2583], ["O", 0.0344, 0.1445, 0.4665], ["P", 0.0997, 0.1005, 0.1941], ["O", 0.0529, 0.1778, 0.9354], ["O", 0.6973, 0.7714, 0.1339], ["B", 0.0307, 0.5706, 0.4254], ["P", 0.2628, 0.466, 0.1749], ["O", 0.2935, 0.4432, 0.2915], ["P", 0.0194, 0.748, 0.1555], ["O", 0.1439, 0.0657, 0.3121], ["O", 0.8303, 0.4001, 0.9492], ["O", 0.6516, 0.2598, 0.9898], ["O", 0.8562, 0.137, 0.9906], ["O", 0.0249, 0.7833, 0.2791], ["P", 0.6966, 0.0971, 0.4267], ["O", 0.2737, 0.8847, 0.7564], ["O", 0.1486, 0.7935, 0.6218], ["P", 0.1908, 0.77, 0.7438], ["O", 0.618, 0.9891, 0.4142], ["O", 0.9493, 0.4841, 0.22], ["P", 0.4761, 0.6166, 0.1312], ["O", 0.4427, 0.2426, 0.4901], ["O", 0.7916, 0.351, 0.2921], ["O", 0.8206, 0.2217, 0.1622], ["O", 0.5859, 0.56, 0.5732], ["O", 0.4873, 0.7304, 0.1623], ["B", 0.4713, 0.5555, 0.5399], ["P", 0.0776, 0.0414, 0.4409], ["O", 0.0452, 0.4501, 0.8845], ["O", 0.6034, 0.3771, 0.5462], ["B", 0.3293, 0.674, 0.613], ["B", 0.229, 0.2785, 0.072], ["O", 0.8025, 0.9216, 0.5732], ["B", 0.454, 0.131, 0.798], ["B", 0.0039, 0.1967, 0.5767], ["P", 0.7674, 0.188, 0.6485], ["O", 0.7589, 0.6367, 0.2832], ["O", 0.5165, 0.5396, 0.2199], ["O", 0.2772, 0.8891, 0.1619], ["O", 0.1437, 0.992, 0.52], ["B", 0.6503, 0.5535, 0.0252], ["O", 0.715, 0.0491, 0.1339], ["O", 0.7477, 0.4907, 0.6315], ["P", 0.3808, 0.1466, 0.5849], ["B", 0.1658, 0.1928, 0.8971], ["O", 0.8925, 0.4388, 0.7381], ["O", 0.0989, 0.5744, 0.3231], ["O", 0.3503, 0.5726, 0.1111], ["O", 0.9253, 0.2712, 0.8399], ["B", 0.946, 0.1949, 0.9228], ["B", 0.6477, 0.4821, 0.5845], ["O", 0.2441, 0.2397, 0.9675], ["B", 0.7825, 0.4047, 0.6916], ["B", 0.0632, 0.5437, 0.2151], ["O", 0.6388, 0.4538, 0.9805], ["O", 0.2587, 0.1744, 0.5969], ["O", 0.0855, 0.8451, 0.0721], ["O", 0.8962, 0.7455, 0.1192], ["O", 0.5866, 0.8513, 0.2835], ["O", 0.509, 0.4068, 0.3652], ["O", 0.4205, 0.0217, 0.8153], ["O", 0.7851, 0.3109, 0.6238], ["B", 0.6558, 0.9049, 0.3495], ["B", 0.8004, 0.1338, 0.0974], ["O", 0.1658, 0.2191, 0.167], ["O", 0.3985, 0.0434, 0.5465], ["O", 0.3982, 0.8307, 0.9131], ["O", 0.9665, 0.9558, 0.408], ["O", 0.1452, 0.4881, 0.1517], ["B", 0.5799, 0.1686, 0.9513], ["O", 0.0011, 0.6667, 0.4543], ["B", 0.2054, 0.7756, 0.5177], ["B", 0.9987, 0.377, 0.4736], ["O", 0.285, 0.3805, 0.0857], ["B", 0.1718, 0.1642, 0.6879], ["O", 0.0655, 0.6477, 0.1341], ["B", 0.4913, 0.512, 0.3388], ["O", 0.9656, 0.3461, 0.3681], ["O", 0.1629, 0.0363, 0.1027], ["O", 0.1043, 0.7417, 0.841], ["O", 0.5828, 0.9004, 0.0837], ["P", 0.2045, 0.9257, 0.0808], ["O", 0.6908, 0.3689, 0.7979], ["O", 0.7462, 0.5977, 0.0712], ["P", 0.7671, 0.686, 0.1663], ["O", 0.554, 0.6019, 0.0209], ["O", 0.7023, 0.1415, 0.7571], ["O", 0.6796, 0.144, 0.5437], ["O", 0.4713, 0.5808, 0.4157], ["P", 0.4871, 0.3646, 0.4951], ["O", 0.4066, 0.6105, 0.613], ["O", 0.2958, 0.723, 0.5153], ["B", 0.0652, 0.7498, 0.3848], ["O", 0.7664, 0.8862, 0.3628], ["O", 0.5791, 0.0695, 0.9969], ["B", 0.5915, 0.8185, 0.1675], ["O", 0.6803, 0.1768, 0.3282], ["O", 0.2769, 0.6912, 0.7214], ["O", 0.1636, 0.8038, 0.4154], ["P", 0.9385, 0.3965, 0.8473], ["O", 0.5035, 0.1927, 0.8778], ["O", 0.9995, 0.4825, 0.4991], ["P", 0.7032, 0.3699, 0.9249], ["O", 0.9763, 0.0826, 0.1915], ["O", 0.8208, 0.0733, 0.4082]]}, "run_times": ["r²SCAN and HSE06 on the channel in our DFT code, 2 runs (3 to 12 atoms): 24 to 45 s each on 16 vCPUs (AMD EPYC, Intel Xeon).", "melt, quench and vibrations of the glass with PET-MAD, 6 runs (116 atoms): 2,556 to 2,947 s each on 4 vCPUs (AMD EPYC).", "r²SCAN relaxation of the glass in our DFT code, 6 runs (116 atoms): 564 to 1,702 s each on 16 vCPUs (AMD EPYC).", "levels of the glass in our DFT code, once with HSE06 and twice with dielectric-dependent PBE0, 6 runs (116 atoms): 204 to 500 s each on 16 vCPUs (AMD EPYC).", "melt and quench of the film with PET-MAD, 16 runs (157 atoms): 1,180 to 2,728 s each on 4 vCPUs (AMD EPYC, Intel Xeon).", "relaxation of the sheet on the film with PET-MAD and D3, 16 runs (193 atoms): 499 to 856 s each on 4 vCPUs (AMD EPYC).", "r²SCAN+rVV10 relaxation of the stack in our DFT code, 16 runs (193 atoms): 77 to 169 s each on 16 vCPUs (AMD EPYC, Intel Xeon)."]}